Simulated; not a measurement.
{"formula": "Ba6As2O", "space_group": "P2_1/c", "property": "orbital make-up of the electronic states", "method": {"name": "r²SCAN+rVV10, with Löwdin's projections of the states", "program": "our DFT code", "known_error": "In our tests on 61 crystals, our DFT code and VASP agreed within 0.05 eV on a centre and 1 point on a share nine times in ten, but another choice of orbitals often changes a share by 10 to 60% of itself, and typically moves a centre by 0.1 eV, or by 0.3 for an early metal's d and 0.7 for a metal's p."}, "notes": ["Our DFT code projects the states on free atoms' orbitals, made orthogonal by Löwdin's method, and our own script averages over energy, so counts and shares are approximate.", "The remaining notes are on the crystal's structure and ground state.", "r²SCAN+rVV10 can give a metal moments that are too large, or that the real one lacks, and can choose the wrong order."], "caution": "The crystal's structure or ground state is in some doubt; see the notes after the results.", "values": {"filled_shells": null, "shares_at_the_fermi_level_percent": null}, "structure": {"cell": {"a": 7.286, "b": 8.65, "c": 12.636, "beta": 124.11}, "sites": [["Ba", "4e", 0.1205, 0.0257, 0.2438], ["Ba", "4e", 0.1991, 0.697, 0.0567], ["Ba", "4e", 0.3729, 0.1524, 0.0556], ["As", "4e", 0.3126, 0.1219, 0.7453], ["O", "2a", 0, 0, 0]], "relaxed_in": "r²SCAN+rVV10", "starting_structure": "a calculated one from the Alexandria database"}, "ground_state": {"method": "r²SCAN+rVV10", "program": "our DFT code", "energy_above_hull_meV_per_atom": 70, "magnetic_order": "ferromagnetic", "kind_of_order_is_decided_in_this_method": false}, "notes_on_the_results": {"notes": ["A run for this analysis departs from the ground state's: a moment differs by 0.43 μB. So one of the two isn't converged, or they are in different states. For that reason its figures, which follow, don't count as the crystal's values. Filled states per atom, of the shells that this analysis covers, with their centre, and in brackets their mean energies around the 10% and the 90% mark: Ba 5p, 5.9 electrons at −14.44 eV (−14.93 to −14.10); As 4s, 1.8 electrons at −10.18 eV (−11.01 to −10.05); As 4p, 4.8 electrons at −2.27 eV (−2.79 to −1.72); O 2p, 5.3 electrons at −4.04 eV (−4.12 to −3.83). Energies are from the Fermi level, and states are counted down to −12 eV, or −17 for Ba 5p and As 4s. A shell may have gaps between its marks, and a little weight in a distant band can pull either one far out.", "A run for this analysis departs from the ground state's: a moment differs by 0.36 μB. So one of the two isn't converged, or they are in different states. For that reason its figures, which follow, don't count as the crystal's values. States at the Fermi level, per eV and per atom of each element: Ba 5d 0.595, As 4s 0.018, As 4p 0.107 and O 2p 0.047. So the states there are 75% Ba 5d, 1% As 4s, 4% As 4p, 1% O 2p and 19% in other orbitals. The d shell of Ba is wide enough to take in part of its neighbours' states, so its share can be too high. All the states, of both spins, per eV and atom: 0.529 at the Fermi level. Below it they average 0.393 over 0.3 eV and 0.294 over 1.5 eV, and above it 0.961 and 1.016. Within 1.5 eV of the Fermi level, and averaged over about 0.1 eV, that density is highest (1.16) at +0.45 eV. It is lowest (0.031) at the lower end of that range.", "The remaining notes are on the crystal's structure and ground state.", "The magnetic order is undecided, since the runs disagree on how the lowest states rank."]}, "run_times": {"this_property": ["Our DFT code, r²SCAN+rVV10 single point with density of states, 4 runs (18 atoms, 504-point k-mesh for the density of states, spin-polarised): from 3.9 min to 29 min (both of those: 80 k-points) on 16 vCPUs, summing to 44 min.", "Of these, the runs added for the analysis of the shells (methods run: r²SCAN+rVV10) used 8.8 vCPU-hours.", "Of these, the runs added for the analysis of the Fermi level (methods run: r²SCAN+rVV10) used 2.9 vCPU-hours.", "A calculation may also rest on runs that weren't added for it."]}}